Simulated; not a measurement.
{"formula": "Ca2CuO3", "space_group": "Immm", "property": "relaxed structure and ground state", "method": {"name": "revPBE+D3", "program": "dft", "in_general": "The crystal is relaxed with density functional theory in a plane-wave PAW code, using revPBE+D3, with spin. That is revPBE, a GGA functional, with the D3(BJ) correction for dispersion forces. DFT starts from a learned potential's guess (PET-MAD or PET-OMat) where that lies near the starting structure, and from the starting structure too where the guess goes far. A few collinear magnetic orders are tried wherever a moment survives, and the relaxation keeps the starting symmetry unless such an order lowers it. All this is at 0 K, for perfectly ordered crystals, without zero-point energy, spin–orbit coupling or a Hubbard U."}, "values": {"volume_Å3_per_atom": 12.34, "density_g_per_cm3": 4.3, "formation_energy_eV_per_atom": -2.195, "band_gap_eV": 0.29, "least_direct_gap_eV": 0.36, "magnetic_order": "antiferromagnetic", "net_spin_moment_μB_per_formula_unit": 0.0, "largest_atomic_spin_moment_μB": 0.26}, "structure": {"cell": {"a": 3.219, "b": 3.798, "c": 12.109}, "sites": [["Ca", "4i", 0, 0, 0.3505], ["Cu", "2a", 0, 0, 0], ["O", "2d", 0.5, 0, 0.5], ["O", "4i", 0, 0, 0.1612]], "relaxed_in": "revPBE+D3", "starting_structure": "a measured one from the Crystallography Open Database", "before_relaxation": {"space_group": "Immm", "cell": {"a": 3.259, "b": 3.779, "c": 12.239}, "sites": [["Ca", "4i", 0, 0, 0.35], ["Cu", "2a", 0, 0, 0], ["O", "2d", 0.5, 0, 0.5], ["O", "4i", 0, 0, 0.16]]}}, "measured": ["Measured at an unlisted temperature: a = 3.259 Å, b = 3.779 Å and c = 12.239 Å (Teske and Müller-Buschbaum, Zeitschrift für anorganische und allgemeine Chemie, 1971; COD 2002257). The relaxed volume is 1.8% smaller. In the measured cell, the relaxed fractional coordinates put every atom within 0.02 Å of its measured place."], "notes_on_the_results": {"notes": ["Relaxed Ca₂CuO₃: space group Immm, 6 atoms in the primitive cell, 12.34 Å³ per atom, 4.30 g/cm³", "Neighbours: Ca has 7 O (1 at 2.29, 2 at 2.42 and 4 at 2.49 Å). Cu has 4 O (2 at 1.90 and 2 at 1.95 Å) [CuO₄ square]. O1 has 2 Cu at 1.90 Å (180° apart) and 4 Ca at 2.42 Å. O2 has 1 Cu at 1.95 Å and 5 Ca (1 at 2.29 and 4 at 2.49 Å). The shortest Ca–Cu distance is 3.08 Å, Ca–Ca 3.22 Å and Cu–Cu 3.22 Å.", "Formation energy: −2.195 eV per atom, from fcc Ca (space group Fm-3m), fcc Cu (space group Fm-3m) and O₂ molecules.", "Magnetism: antiferromagnetic, with no net moment. Spins are opposed in half of the Cu–Cu pairs at 3.22 Å and in all at 3.80 Å. The pairs that O bridges at over 140° are Cu–O–Cu at 3.80 Å (180°), all opposed. The moments within atomic spheres, whose radii are about 0.4 of each atom's shortest bond and so grow with it, are Cu ±0.26, O2 ±0.04 μB.", "This is the lowest state found from seven collinear starts. On the structure relaxed from parallel spins, rougher runs with fewer k-points give the states these energies in meV per Cu, by the share of Cu–Cu pairs that are opposed: this order (half at 3.22 Å and all at 3.80 Å), −21; all at 3.22 Å and all at 3.80 Å, −20; none at 3.22 Å and all at 3.80 Å, −19.5; no moments, 0. With each relaxed and with the full k-points, this state lies 13.6 meV per Cu below the state without moments. In the list, the state at 0 is a metal.", "Band gap (revPBE+D3): 0.29 eV, indirect. The least direct gap is 0.36 eV. That is in the zone of the magnetic cell, which is 4 times as large as the crystal's primitive cell and folds its bands."]}, "run_times": {"this_calculation": ["revPBE+D3 single point, 11 runs: from 3 s (6 atoms, 243 k-points, light settings) to 12 s (12 atoms, 144 k-points, spin-polarised, light settings) on 4 vCPUs (AMD EPYC), summing to 68 s.", "revPBE+D3 single point, 3 runs (spin-polarised): from 8 s (24 atoms, 84 k-points, light settings) to 37 s (24 atoms, 400 k-points) on 16 vCPUs, summing to 65 s.", "revPBE+D3 relaxation (6 atoms, 480 k-points, 6 steps): 8 s on 4 vCPUs (AMD EPYC).", "revPBE+D3 relaxation, 3 runs: from 5 s (6 atoms, 1,125 k-points, 4 steps) to 2.6 min (24 atoms, 400 k-points, spin-polarised, 4 steps) on 16 vCPUs, summing to 3.0 min.", "revPBE+D3 single point (24 atoms, 150 k-points, spin-polarised): 1.9 min on 16 vCPUs (AMD EPYC).", "revPBE+D3 relaxation (24 atoms, 150 k-points, spin-polarised, 5 steps): 4.4 min on 32 vCPUs (AMD EPYC).", "revPBE+D3 single point with band energies, 2 runs (24 atoms, 150 k-points, spin-polarised): 22 s (bands at 45 k-points) and 40 s (bands at 247 k-points) on 16 vCPUs (AMD EPYC).", "s-dftd3, D3 dispersion energies at several volumes (6 atoms): 1 s on 4 vCPUs (AMD EPYC).", "Together these used 4.3 vCPU-hours."]}}